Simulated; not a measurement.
{"formula": "Ba4UTi3O12", "space_group": "I4/mmm", "property": "band gap", "method": {"name": "HSE06, without phonons or spin–orbit coupling", "program": "dft", "known_error": "We have no test on such magnets, and in our tests on four magnetic dioxides of actinides HSE06 missed the measured gap by 0.3 eV on average."}, "notes": ["HSE06 can hold up moments and open a false gap in a compound that is really a metal, as many with one d electron or a mixed valence are.", "HSE06 with spin–orbit coupling isn't set up here for magnets.", "Spin–orbit coupling, which is left out, splits a partly filled f shell, and may change this gap markedly.", "The remaining notes are on the crystal's structure and ground state.", "The ground state's moments on uranium are the spins alone, without the orbital moments that spin–orbit coupling brings. The real moments on uranium, and their order, may be quite different, or they may vanish.", "r²SCAN+U can choose the wrong magnetic order, or give one to a crystal that really has none.", "With a U, an order of the d orbitals can distort a crystal far more than it really does."], "values": {"band_gap_eV": 1.19, "gap_type": null, "least_direct_gap_eV": null, "band_gap_with_spin_orbit_eV": null, "sizes_of_the_largest_moments_within_atomic_spheres_μB": {"U": 0.86, "Ti": 0.63}}, "structure": {"cell": {"a": 8.251, "c": 8.175}, "sites": [["Ba", "8f", 0.25, 0.25, 0.25], ["U", "2a", 0, 0, 0], ["Ti", "2b", 0, 0, 0.5], ["Ti", "4c", 0, 0.5, 0], ["O", "4d", 0, 0.5, 0.25], ["O", "4e", 0, 0, 0.2598], ["O", "8i", 0.2572, 0, 0], ["O", "8j", 0.2389, 0.5, 0]], "relaxed_in": "r²SCAN+U (U = 1 eV on uranium and 1.4 eV on Ti)", "starting_structure": "a calculated one from the Alexandria database"}, "ground_state": {"method": "r²SCAN+U", "program": "dft", "energy_above_hull_meV_per_atom": 30, "band_gap_eV": 0.58, "band_gap_with_spin_orbit_eV": 0.56, "magnetic_order": "antiferromagnetic"}, "notes_on_the_results": {"notes": ["Whether the gap is direct is left open, since the calculated cell, of 40 atoms, is nearly 8 copies of a smaller one, whose bands it folds together.", "The remaining notes are on the crystal's structure and ground state.", "The crystal's relaxation began in space group Im-3m with 20 atoms in the primitive cell, and didn't keep that symmetry."]}, "run_times": {"this_property": ["HSE06 single point with band energies, 2 runs (40 atoms, 3×3×3 k-mesh, bands at 5 k-points, spin-polarised): 11 to 14 min each on 32 vCPUs (Intel Xeon).", "PBEsol+U single point, 2 runs (40 atoms, 4 k-points, spin-polarised): 26 to 39 s each on 4 vCPUs (Intel Xeon).", "PBEsol+U search for the lowest filling of the orbitals (40 atoms, 4 k-points, spin-polarised, light settings): 4.0 min on 4 vCPUs (Intel Xeon).", "Together these used 14 vCPU-hours."]}}